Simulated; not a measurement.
{"formula": "BPO4", "space_group": "I-4", "property": "effective masses", "method": {"name": "r²SCAN without spin–orbit coupling or phonons, as the bare bands' conductivity masses, averaged over each edge's carriers at 300 K", "program": "The DFT code and BoltzTraP2 26.3.1"}, "notes": ["A carrier's mass is the harmonic mean over directions.", "The distance to the next band is the least at one k-point, among the states within 0.1 eV of the edge.", "Coordinates of k are in the reciprocal axes of the conventional cell.", "The remaining notes are on the crystal's structure and ground state.", "The gap in r²SCAN is typically 20 to 30% too narrow, by our tests."], "caution": "Some of these results are doubtful; see the notes after them.", "structure": {"cell": {"a": 4.352, "c": 6.659}, "sites": [["B", "2a", 0, 0, 0], ["P", "2c", 0, 0.5, 0.25], ["O", "8g", 0.1387, 0.2414, 0.1231]], "relaxed_in": "r²SCAN", "starting_structure": "a measured one from the Crystallography Open Database"}, "values": {"electron_mass_mₑ": 0.57, "electron_masses_by_direction_mₑ": {"in the ab plane": 0.57, "along c": 0.57}, "electron_density_of_states_mass_mₑ": 0.56, "effective_density_of_conduction_states_at_300_K_per_cm3": 1.1e+19, "conduction_bottom_at": "Γ", "distance_to_the_next_conduction_band_eV": 1.15, "hole_mass_mₑ": 4.2, "hole_masses_by_direction_mₑ": {"in the ab plane": 4.4, "along c": 3.8}, "hole_density_of_states_mass_mₑ": 12, "effective_density_of_valence_states_at_300_K_per_cm3": 1e+21, "valence_top_at": "zone-boundary point k = (0, 0, 1)", "distance_to_the_next_valence_band_eV": 0.0}, "ground_state": {"method": "r²SCAN", "program": "dft", "energy_above_hull_meV_per_atom": 0, "magnetic_order": "none"}, "notes_on_the_results": {"notes": ["Two bands meet at the valence top."], "on_the_method": {"known_error": "We have no test on bands as narrow as its holes', whose masses depend strongly on the functional, and whose real carriers often hop as small polarons, while in our tests the electrons' masses of 12 semiconductors were 8% off HSE06's."}}, "run_times": {"this_property": ["r²SCAN single point with band energies, 5 runs (6 atoms, 144 k-points): from 3 s (bands at 118 k-points) to 23 s (bands at 320 k-points) on 4 vCPUs, summing to 53 s.", "BoltzTraP2, band interpolation and Boltzmann transport (6 atoms, 4 bands, 644 irreducible k-points): 16 s on 4 vCPUs (AMD EPYC).", "Together these used 4.6 vCPU-minutes."]}}